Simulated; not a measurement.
{"formula": "Rb3Sr2PaSe6", "space_group": "C2/m", "property": "electric field gradients and quadrupole couplings", "method": {"name": "r²SCAN+rVV10", "program": "dft", "known_error": "In our tests on 74 crystals, 83 quadrupole couplings of various elements lay typically 10% from the measured ones, and within 25% four times in five, though small ones can be far off."}, "notes": ["The gradients are for atoms at rest. Vzz is the tensor's principal value of largest size. A coupling is the size of eQVzz/h, for the isotope's tabulated quadrupole moment Q (Stone, IAEA, INDC(NDS)-0833, 2021). A site's number counts its element's sites in the structure's order. The gradients are calculated with harder PAW data than usual, which can change the gradients at elements other than Pa by about a tenth.", "Spin–orbit coupling is left out, which can move the gradients at and beside Pa. In our tests it moved some heavy elements' by next to nothing, and Bi's in Bi₂Se₃ by over half.", "The remaining notes are on the crystal's structure and ground state.", "Few compounds of Pa have been made, so a missing competing phase is likelier than usual.", "The gap in r²SCAN+rVV10 is typically 20 to 30% too narrow, by our tests.", "With spin–orbit coupling a gap in r²SCAN+rVV10 is usually too narrow, so it needn't be nearer the real one than the gap without."], "structure": {"cell": {"a": 7.632, "b": 13.194, "c": 8.248, "beta": 107.95}, "sites": [["Rb", "2a", 0, 0, 0], ["Rb", "4g", 0, 0.3256, 0], ["Sr", "4h", 0, 0.1658, 0.5], ["Pa", "2d", 0, 0.5, 0.5], ["Se", "4i", 0.2668, 0, 0.7048], ["Se", "8j", 0.2191, 0.3482, 0.7023]], "relaxed_in": "r²SCAN+rVV10", "starting_structure": "a calculated one from the Alexandria database"}, "values": {"sites": {"Rb1": {"Vzz_1e21_V_per_m2": -5.43, "asymmetry": 0.32, "isotope": "87Rb", "quadrupole_coupling_size_MHz": 17.5, "highest_NQR_line_MHz": 8.91}, "Rb2": {"Vzz_1e21_V_per_m2": -4.3, "asymmetry": 0.05, "isotope": "87Rb", "quadrupole_coupling_size_MHz": 13.9, "highest_NQR_line_MHz": 6.94}, "Sr": {"Vzz_1e21_V_per_m2": 2.33, "asymmetry": 0.13, "isotope": "87Sr", "quadrupole_coupling_size_MHz": 17.2, "highest_NQR_line_MHz": 2.85}, "Pa": {"Vzz_1e21_V_per_m2": 3.27, "asymmetry": 0.05, "Vzz_axis": "at 54° to its shortest bond (to Se)"}, "Se1": {"Vzz_1e21_V_per_m2": 1.58, "asymmetry": 0.36}, "Se2": {"Vzz_1e21_V_per_m2": 1.7, "asymmetry": 0.42}}}, "ground_state": {"method": "r²SCAN+rVV10", "program": "dft", "energy_above_hull_meV_per_atom": 0, "magnetic_order": "none"}, "run_times": {"this_property": ["r²SCAN+rVV10 single point with electric field gradients (12 atoms, 100 k-points, 800 eV cutoff): 71 s on 16 vCPUs (Intel Xeon)."]}}